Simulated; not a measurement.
{"formula": "RhPt2Au", "space_group": "R-3m", "property": "Mössbauer parameters", "of": {"nucleus": "197Au"}, "method": {"name": "r²SCAN", "program": "dft", "known_error": "Those of linear gold(I) were 11 to 38% too small, and those of square-planar gold(III) up to 1.9 mm/s off, most of all where the measured one is near zero. These runs use the DFT code's usual PAW data, as the ground state did."}, "notes": ["The hyperfine field rests on the calculated magnetic order, leaves out its orbital and dipolar parts, which can be as large, and isn't given as a value. It has hardly been tested at this nucleus, and may be several times off.", "Spin–orbit coupling is left out, which can move the gradients at and beside Pt and Au. In our tests it moved some heavy elements' by next to nothing, and Bi's in Bi₂Se₃ by over half.", "The gradients are those of the magnetic state, whose order, uneven filling of the orbitals or slight distortion can give a site a gradient or an asymmetry that the structure's symmetry forbids.", "The remaining notes are on the crystal's structure and ground state.", "The magnetic orders were compared without spin–orbit coupling, which is strong on Rh, and can change which is lowest.", "r²SCAN can give a metal moments that are too large, or that the real one lacks, and can choose the wrong order."], "caution": "The crystal's structure or ground state is in some doubt; see the notes after the results.", "values": {"sites": {"Au": {"isomer_shift_mm_per_s": null, "quadrupole_splitting_mm_per_s": 0.19, "Vzz_1e21_V_per_m2": 1.82, "asymmetry": 0, "Vzz_axis": "along c", "contact_hyperfine_field_T": null}}}, "structure": {"cell": {"a": 2.794, "c": 27.654}, "sites": [["Rh", "3a", 0, 0, 0], ["Pt", "6c", 0, 0, 0.2537], ["Au", "3b", 0, 0, 0.5]], "relaxed_in": "r²SCAN", "starting_structure": "a calculated one from the Alexandria database"}, "ground_state": {"method": "r²SCAN", "program": "dft", "energy_above_hull_meV_per_atom": 48, "magnetic_order": "ferromagnetic", "kind_of_order_is_decided_in_this_method": false}, "notes_on_the_results": {"notes": ["The parameters are for atoms at rest. Velocities are for the γ ray of 77.3 keV. The splitting has the sign of eQVzz, for the ground level's tabulated quadrupole moment Q of +547 mb (Stone, IAEA, INDC(NDS)-0833, 2021).", "At Au the isomer shift comes out as −0.47 mm/s.", "At Au the calculation gives a contact hyperfine field of −48.0 T, counted as positive along the crystal's net spin moment.", "By Löwdin's projections in the DFT code, Au's d orbitals hold 9.73 electrons, and dxy + dx²−y² − (dxz + dyz)/2 − dz² is +0.02, with z along the axis of Vzz. These counts move charge from anions to cations, so they compare only between sites with like neighbours, and to about 0.03 electron. A positive imbalance makes Vzz more positive, but uneven p orbitals, which aren't counted, often outweigh it.", "The isomer shift is against a source in Pt, from the density at the nucleus by a straight line that is fitted to the measured shifts of 12 sites. It misses those by nearly a fifth of their range, so the shift isn't given as a value.", "The remaining notes are on the crystal's structure and ground state.", "The magnetic order is undecided, since the lowest states are too close to rank with confidence."]}, "run_times": {"this_property": ["r²SCAN single point with electric field gradients (4 atoms, 16,000 k-points, spin-polarised): 70 s on 16 vCPUs (Intel Xeon).", "r²SCAN single point with electric field gradients on a coarser k-mesh as a check (4 atoms, 6,912 k-points, spin-polarised): 56 s on 16 vCPUs (Intel Xeon).", "r²SCAN single point (4 atoms, 3,456 k-points, spin-polarised): 33 s on 16 vCPUs (AMD EPYC).", "Together these used 42 vCPU-minutes."]}}